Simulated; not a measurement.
{"formula": "Sr2Cu5Ge3", "space_group": "Ibam", "property": "Bader charges", "method": {"name": "r²SCAN, with Bader's analysis of the density", "program": "our DFT code", "known_error": "In our tests on over 100 crystals, our DFT code's and VASP's mean charges of an element differed by 0.01 e in the median, and by about 0.3 e at most, in perchlorates, where our DFT code's match a calculation with all the electrons."}, "notes": ["Sites are numbered by element in the order of the structure's list, and are given only where an element's atoms differ by 0.05 e or more.", "A Bader charge is not an oxidation state: in a salt it's usually smaller, and in an alloy it also counts how the atoms share the space.", "Our own script averages the atoms' charges, and gives any maximum of the density on a bond between two like atoms of a non-metal or metalloid to those atoms.", "Electrons between the atoms, as in an electride, count as an atom's unless the density has a maximum there."], "values": {"mean_charges_e": {"Sr": 1.38, "Cu": -0.24, "Ge": -0.51}, "charges_of_unlike_sites_e": {"Cu1": -0.18, "Cu2": -0.18, "Cu3": -0.34, "Ge1": -0.38, "Ge2": -0.58}, "mean_basin_volumes_Å3": {"Sr": 17.8, "Cu": 16.3, "Ge": 21.3}}, "structure": {"cell": {"a": 10.022, "b": 11.838, "c": 6.105}, "sites": [["Sr", "8j", 0.2445, 0.1243, 0], ["Cu", "4a", 0, 0, 0.25], ["Cu", "8g", 0, 0.2532, 0.25], ["Cu", "8j", 0.13, 0.3809, 0], ["Ge", "4b", 0.5, 0, 0.25], ["Ge", "8j", 0.1234, 0.8706, 0]], "relaxed_in": "r²SCAN", "starting_structure": "a calculated one from the Alexandria database"}, "ground_state": {"method": "r²SCAN", "program": "our DFT code", "energy_above_hull_meV_per_atom": 89, "magnetic_order": "none"}, "run_times": {"this_property": ["Our DFT code, r²SCAN single point with Bader charges (20 atoms, 288 k-points): 52 s on 16 vCPUs (Intel Xeon)."]}}